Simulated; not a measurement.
{"formula": "CaAg2O4", "space_group": "I4_1/a", "property": "point defect", "of": {"defect": "Ni on Ca's site"}, "method": {"name": "HSE06 supercell at one k-point, with the atoms held where r²SCAN left them after a search in PBEsol, and corrected for its size", "program": "VASP 6.6.1, with our DFT code for the band gap and the permittivities, and pydefect 0.10.1 for the correction", "known_error": "Twelve levels of V to Ni in five semiconductors, none an oxide or halide, lay 0.2 eV too near the valence band on average and up to 0.75."}, "notes": ["Charges from +4 to −2 were calculated, in a supercell of 70 atoms whose images lie 10.1 Å apart. There, at one mean-value k-point, away from Γ, VASP relaxed 39 defect structures with PBEsol, and then, with r²SCAN, the best at each charge that the defect held. A relaxation stops, often at its first step in the second functional, once it is predicted to gain under 4 meV more in the first or 8 meV in the second, and that gain is counted. One that runs out of steps may have up to 50 meV left. The size correction (after Kumagai and Oba) uses a static permittivity of 10.5 to 13.5 by axis.", "VASP then ran HSE06 on four of the defect's structures and on the perfect cell, with the atoms held. Those are the states that were stable in r²SCAN or might become so, with any other spin that lay lowest in PBEsol but that neither of the two could hold, and the hybrid hasn't tested any other charge. The valence-band top is the perfect cell's highest level, moved by r²SCAN's step from its k-point to the true top, and the gap of 2.5 eV is HSE06's by our DFT code.", "Where Ni has a partly filled d or f shell, its levels are less sure, since its structures and spins come from semilocal functionals, and a hybrid too can misplace such a shell.", "An electron that might trap itself beside it wasn't sought. Only the nearest neighbours are listed, so longer bonds may be left out.", "The remaining notes are on the crystal's structure and ground state.", "In our tests on oxides and fluorides of Cu or Ag that is beyond divalent, the gap in r²SCAN was typically 45 to 65% narrower than HSE06's, which may itself be too wide."], "caution": "Some of these results are doubtful; see the notes after them.", "values": {"host_band_gap_eV": 2.48, "stable_charges": [1, 0], "transition_levels": [{"charges": "+1/0", "above_valence_band_eV": 0.47, "below_conduction_band_eV": 2.01}]}, "structure": {"origin_choice": 2, "cell": {"a": 5.939, "c": 10.056}, "sites": [["Ag", "8c", 0, 0, 0], ["Ca", "4b", 0, 0.25, 0.625], ["O", "16f", 0.1488, 0.0456, 0.8233]], "relaxed_in": "r²SCAN", "starting_structure": "a calculated one from the Materials Project"}, "ground_state": {"method": "r²SCAN", "program": "our DFT code", "energy_above_hull_meV_per_atom": 0, "magnetic_order": "none"}, "notes_on_the_results": {"notes": ["As the Fermi level rises through the gap, the defect's charge goes from +1 to 0. (+1/0) lies 0.47 eV above the valence-band top and 2.01 eV below the conduction-band bottom. No negative state was found to be stable in the gap.", "Counting from the valence-band top, the study from r²SCAN's energies, in the same gap, has (+2/+1) at 0.59 eV; (+1/0) at 1.10 eV.", "At a charge of 0, with two unpaired electrons and 88% of the atoms' spin on one Ni, it has 5 O at 1.97 to 2.21 Å, where Ca had 8 O at 2.47 to 2.50 Å (of which 3 O are now 2.71 to 2.99 Å away), and lies 0.5 Å off the site. At a charge of +1, with one unpaired electron and 73% of the atoms' spin on one Ni, it has 5 O at 1.96 to 2.05 Å, where Ca had 8 O at 2.47 to 2.50 Å (of which 3 O are now 2.71 to 3.03 Å away), and lies 0.6 Å off the site.", "At a charge of +4, HSE06 leaves a force of 1.4 eV/Å, net of any in the perfect cell, on an atom of a localised state that misses being stable by 0.34 eV, so that state might gain up to some tenths of an eV by relaxing.", "HSE06 often makes so wide a gap too narrow, by a few tenths of an eV or, in the widest, by over 2 eV, so levels may lie further from one edge or both than is given, and one just inside the true gap may be missed.", "The remaining notes are on the crystal's structure and ground state.", "Learned potentials relaxed some other structures of this formula and put them higher, and DFT didn't calculate them, so one may still be lower."]}, "run_times": {"this_property": ["Our DFT code, r²SCAN single point (14 atoms, 4×4×4 k-mesh): 6 s on 4 vCPUs (Intel Xeon Platinum 8488C).", "Our DFT code, HSE06 single point with band energies (14 atoms, 5×5×5 k-mesh, bands at 2 k-points): 89 s on 16 vCPUs (Intel Xeon).", "Our DFT code, r²SCAN single point with band energies (14 atoms, 5×5×5 k-mesh, bands at 4 k-points): 15 s on 4 vCPUs (Intel Xeon).", "Our DFT code, r²SCAN DFPT Γ-point phonons, permittivity and Born charges with their ground state (14 atoms, 128 k-points, further k-points of its own for the field's response): 41 s on 16 vCPUs (AMD EPYC).", "pydefect, finite-size charge corrections, 42 runs: 2 to 3 s each on 4 vCPUs (AMD EPYC), summing to 1.8 min.", "Its runs, timed or not, include those on the perfect crystal, and the semilocal search for the defect's structures."]}}